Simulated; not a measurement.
{"material": "amorphous Si₀.₈Hf₀.₂O₂ on InAs", "family": "amorphous insulators on silicon, germanium and other cubic channels", "design": {"channel": "InAs", "host": "Si", "guest": "Hf", "share": 0.2, "nitrogen": 0}, "what": "band alignment of amorphous Si₀.₈Hf₀.₂O₂ and InAs(001), as the mean of 10 stacks", "method": "A stack is periodic, with two abrupt interfaces on InAs(001), and has no native oxide, interlayer, hydrogen or fixed charge. Both of the channel's faces end in In. The insulator has just enough extra anions to take the electrons of the faces' cut bonds. The insulator was melted and quenched between the faces by the learned potential PET-MAD, with every mass set to 25 u, under restraints that keep the channel whole, its back bonds free of anions, the anions apart and the film unpolarised. Then r²SCAN relaxed it for up to about eight steps at one k-point, with the channel's inner planes held, and lined up the two sides by the potentials at their atoms. The insulator's edges are medians over 6 cells of the glass alone, which PET-MAD quenched and r²SCAN relaxed. They are from PBE0 with 1/ε∞ of exact exchange, in one snapshot of PET-MAD's zero-point and 300 K vibrations. The channel's edges are HSE06's at r²SCAN's lattice, with the valence edge raised as spin–orbit coupling raises r²SCAN's. The code is our DFT code, but for the channel's lattice and spin–orbit shift and the glass's ε∞, which are VASP's. The optical permittivity is from r²SCAN in VASP.", "check_against_measurements": {"summary": "This method failed its check, against internal photoemission from one group on 12 channels and photoemission from seven groups on silicon. Between channels, a change in the insulator's conduction edge over the channel's valence edge was 0.68 eV off (root mean square), where 0.5 was allowed and predicting no change gives 0.70. A change of insulator was 0.69 eV off for electrons, against 0.64, and 0.87 for holes, against 0.92. Without silica, both were about twice as far off as predicting no change. Against internal photoemission, the conduction edges of insulators other than silica lay 0.5 eV too low on silicon, on average, and 0.5 eV too high on germanium. Barriers for holes were 0.7 eV too high on average, and Al₂O₃'s and HfO₂'s on silicon 0.9 to 2.3 eV too high. Nine of the alloy channels weren't compared, SiGe among them. The channel's gap, which the barrier for electrons subtracts, is unchecked, as are the density, the permittivity and the bonds.", "properties": {}}, "caveats": ["The potential feels no long-range field, and it sets where the ions near the interface end up, and so the interface's dipole. Melting eight pairs again in r²SCAN moved their mean barriers by up to 0.7 eV, and the standard errors leave that out.", "A stack has a gap if r²SCAN gives it over 0.3 eV at its one k-point. The others are averaged in, and the mean is unsound if they are the majority.", "By our own rule, a cell is partly crystallised if its cations' strongest Bragg peak is over half a perfect crystal's. Glassy ones have 0.15 to 0.4 of it, and some lie between.", "The hybrid's gaps of these glasses can miss those of real films by about 2 eV either way. Silica's is 9.9 eV against a measured 8.9 (Afanas'ev and Stesmans, 2000)."], "percent_of_stacks_with_a_gap": 100.0, "channel_gap_ev": 0.236, "values": {"electron_barrier_ev": 4.952, "hole_barrier_ev": 3.768, "insulator_gap_ev": 8.956, "density_g_cm3": 3.265, "optical_permittivity": 2.344}, "standard_errors_of_sampling": {"electron_barrier_ev": 0.242, "hole_barrier_ev": 0.132, "insulator_gap_ev": 0.178, "density_g_cm3": 0.031, "optical_permittivity": 0.02}, "standard_deviation_between_stacks_ev": 0.393, "with_the_glass_edges_from": {"r2scan": {"electron_barrier_ev": 3.976, "hole_barrier_ev": 1.551}, "hse06": {"electron_barrier_ev": 4.239, "hole_barrier_ev": 2.374}, "dielectric_dependent_pbe0_at_rest": {"electron_barrier_ev": 5.05, "hole_barrier_ev": 3.958}}, "partly_crystallised_but_counted_with_the_rest": {"stacks": "0 of 10", "cells_of_the_glass": "0 of 6"}, "definitions": "The barrier for holes is the channel's valence edge less the insulator's, and that for electrons is the insulator's conduction edge less the channel's. By our own rule, the glass's valence edge passes over one filled level for every 20 anions, which in oxides usually puts it 0.2 to 0.7 eV under the highest, and with nitrogen can put it further. Its conduction edge passes over up to as many empty levels that are spread over fewer than ten atoms.", "run_times": ["r²SCAN and HSE06 on the channel's crystal in our DFT code (8 atoms): 52 s on 16 vCPUs (AMD EPYC).", "melt, quench and vibrations of the glass with PET-MAD, 6 runs (105 atoms): 878 to 936 s each on 4 vCPUs (Intel Xeon).", "r²SCAN relaxation of the glass in our DFT code, 6 runs (105 atoms): 92 to 231 s each on 16 vCPUs (AMD EPYC, Intel Xeon).", "levels of the glass in our DFT code, once with HSE06 and twice with dielectric-dependent PBE0, 6 runs (105 atoms): 227 to 608 s each on 16 vCPUs (AMD EPYC, Intel Xeon).", "melt and quench of the insulator on the channel with PET-MAD, 10 runs (265 atoms): 1,218 to 4,780 s each on 16 vCPUs (AMD EPYC).", "r²SCAN relaxation of the stack in our DFT code, 10 runs (265 atoms): 267 to 689 s each on 16 vCPUs (AMD EPYC, Intel Xeon)."]}